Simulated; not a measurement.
{"formula": "Zr2Co3", "space_group": "Cmce", "property": "magnetocrystalline anisotropy and orbital moments", "method": {"name": "r²SCAN with spin–orbit coupling, in the projected form, by second variation, summed by tetrahedra, without the spins' canting", "program": "dft", "known_error": "On 20 ferromagnetic metals in our tests, given their measured structures and orders, it had the measured easy direction for 16 and the anisotropy constant within a factor of two for 10, but another order can reverse its sign. r²SCAN has no unique form for spins that can tilt. On 60 random magnets with small cells, in the DFT code but with smearing, older PAW data and coarser k-meshes, the spin–orbit part in its multicollinear form, which we trust less, differed from the projected form's by a median of 21%, and had the other sign for 6."}, "notes": ["The anisotropy is for 0 K, and includes the dipolar energy. We haven't tested the orbital moments against measurements.", "The remaining notes are on the crystal's structure and ground state.", "r²SCAN puts the magnetic metals Cr, Fe and Co too low in energy beside many of their compounds, so one that has been made can seem unstable, most of all where that element is among its competing phases.", "r²SCAN can give a metal moments that are too large, or that the real one lacks, and can choose the wrong order."], "values": {"anisotropy_constant_MJ_per_m3": 0.07, "anisotropy_energy_meV_per_magnetic_atom": 0.011, "easy_axis": "c", "hard_axis": "a", "direction_is_clear_of_the_k_point_error": true, "orbital_moments_μB": {"spins along c": {"Zr": -0.002, "Co1": 0.088, "Co2": 0.057}, "spins along b": {"Zr": -0.01, "Co1": 0.08, "Co2": 0.049}}}, "structure": {"cell": {"a": 5.095, "b": 8.868, "c": 6.786}, "sites": [["Zr", "8f", 0, 0.1618, 0.4041], ["Co", "4a", 0, 0, 0], ["Co", "8e", 0.25, 0.3936, 0.25]], "relaxed_in": "r²SCAN", "starting_structure": "a calculated one from the Alexandria database"}, "ground_state": {"method": "r²SCAN", "program": "dft", "energy_above_hull_meV_per_atom": 84, "magnetic_order": "antiferromagnetic"}, "notes_on_the_results": {"notes": ["In the calculated order, spins are parallel out to 3.88 Å, and opposed in all of the Co1–Co2 pairs at 4.08 Å and in none of the Co1–Co1 pairs at 4.24 Å. An element's sites are numbered as they come in the structure. The real crystal's pattern can be another.", "Spin–orbit coupling is added to the collinear state by second variation. In r²SCAN the spin moments within atomic spheres are Zr ±0.07, Co1 ±1.78, Co2 ±1.15 μB.", "The easiest direction is c. Spins along b cost 0.0112 meV per magnetic atom more, and along a, the hardest, 0.0883. The barrier between the first two is K = 0.070 MJ/m³, to within about 0.031 from the k-points and how they are summed.", "In meV per magnetic atom, the energy along b less that along c is made of −0.0212 from spin–orbit coupling in second variation with smearing, +0.0097 from removing the smearing and +0.0227 from the dipolar fields between the atoms (without a sample's shape). Half the change in each element's spin–orbit energy is Zr −0.0012, Co −0.0177. That splits what two elements cause together equally between them, and would add up to the first part if second order were exact.", "Orbital moments are means over a site's atoms, projected on orthogonalised (Löwdin) atomic orbitals, in second variation, and positive where parallel to the atom's spin.", "The dipolar part is summed over the spin density of the run without spin–orbit coupling. It leaves out each atom's field on itself, taking an atom to be all the points that lie nearest to it. With touching spheres as the atoms, it would be +0.0236 meV per magnetic atom, in place of +0.0227.", "In its projected form, r²SCAN sees the spin density only along the direction that is being tested, so a tilt of the spins away from that direction has no exchange field. Symmetry lets the spins cant when they lie along some of these directions. The projected form leaves out the energy of that canting, which can exceed the whole anisotropy, and reverse its sign.", "The finest k-mesh has 1,440 points. The directions' energies are summed on it by tetrahedra, which have no smearing but converge more slowly with the k-mesh. The density, the spin and orbital moments and the elements' shares have a Gaussian smearing of 0.1 eV. The PAW data and the cutoff, of 561 eV, are the defaults of the DFT code."]}, "run_times": {"this_property": ["r²SCAN single point (20 atoms, 180 k-points, spin-polarised): 2.2 min on 8 vCPUs (Intel Xeon).", "NumPy and SciPy, dipolar sum over the spin density: 14 s on 8 vCPUs (Intel Xeon).", "r²SCAN single point with force-theorem magnetic anisotropy, continued from the converged state (20 atoms, 180 k-points, 1,440-point k-mesh for the non-self-consistent bands, spin-polarised): 20 min on 8 vCPUs (Intel Xeon).", "Together these used 3.0 vCPU-hours."]}}